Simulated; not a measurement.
{"formula": "Mn2HfSe6", "space_group": "C2/m", "property": "magnetocrystalline anisotropy and orbital moments", "method": {"name": "r²SCAN with spin–orbit coupling, in the projected form, by second variation", "program": "dft", "known_error": "On insulators with first-row d³ or high-spin d⁵ ions in our tests, it missed the measured anisotropy by up to 0.35 meV per magnetic atom. On eight of those in the DFT code, second variation missed by up to 0.13 meV, which was half of that crystal's measured value, and gave the wrong sign for one with a tiny anisotropy. r²SCAN has no unique form for spins that can tilt. On 60 random magnets with small cells, in the DFT code but with older PAW data and coarser k-meshes, the spin–orbit part in its multicollinear form, which we trust less, differed from the projected form's by a median of 21%, and had the other sign for 6. In the projected form, second variation came within 10% of self-consistent runs for 56 of the 58 of those that had both."}, "notes": ["With so heavy an element, second variation can be a third off a self-consistent result.", "The anisotropy is for 0 K, and includes the dipolar energy. We haven't tested the orbital moments against measurements.", "An element's sites are numbered as they come in the structure.", "The remaining notes are on the crystal's structure and ground state.", "r²SCAN+rVV10 can choose the wrong magnetic order, or give one to a crystal that really has none."], "caution": "The crystal's structure or ground state is in some doubt; see the notes after the results.", "values": {"anisotropy_constant_MJ_per_m3": 0.099, "anisotropy_energy_meV_per_magnetic_atom": 0.063, "easy_axis": "c", "hard_axis": "[1 0 0.46]", "direction_is_clear_of_the_known_error": false, "orbital_moments_μB": {"spins along c": {"Mn": 0.03, "Se1": 0.014, "Se2": 0.005, "Se3": 0.003}, "spins along b": {"Mn": 0.029, "Se1": 0.014, "Se2": 0.006, "Se3": 0.003}}}, "structure": {"cell": {"a": 13.764, "b": 3.631, "c": 8.472, "beta": 106.5}, "sites": [["Mn", "4i", 0.332, 0, 0.6701], ["Hf", "2a", 0, 0, 0], ["Se", "4i", 0.1503, 0, 0.521], ["Se", "4i", 0.1987, 0, 0.1457], ["Se", "4i", 0.478, 0, 0.2144]], "relaxed_in": "r²SCAN+rVV10", "starting_structure": "a calculated one from the Alexandria database"}, "ground_state": {"method": "r²SCAN+rVV10", "program": "dft", "energy_above_hull_meV_per_atom": 26, "magnetic_order": "antiferromagnetic"}, "notes_on_the_results": {"notes": ["In the calculated order, spins are parallel out to 6.10 Å, and opposed in all of the Mn–Mn pairs at 6.16 Å and in none at 6.27 Å. The real crystal's pattern can be another.", "Spin–orbit coupling is added to the collinear state by second variation. In r²SCAN the spin moments within atomic spheres are Mn ±3.23, Se1 ±0.21, Se2 ±0.07 μB. Without spin–orbit coupling, and on a rough k-mesh, the gap is about 0.3 eV.", "The easiest direction comes out as c. Spins along b cost 0.063 meV per magnetic atom more, and along [1 0 0.46], the hardest, 0.223. The barrier between the first two is K = 0.099 MJ/m³, to within about 0.005 from the k-points and their smearing. In our tests on insulators semilocal functionals have missed by as much as this K, so which direction is easiest is in some doubt.", "In meV per magnetic atom, the energy along b less that along c is made of +0.114 from spin–orbit coupling in second variation and −0.052 from the dipolar fields between the atoms (without a sample's shape). Half the change in each element's spin–orbit energy is Mn +0.043, Hf +0.015, Se +0.066. That splits what two elements cause together equally between them, and would add up to the first part if second order were exact.", "Orbital moments are means over a site's atoms, projected on orthogonalised (Löwdin) atomic orbitals, in second variation, and positive where parallel to the atom's spin.", "The dipolar part is summed over the spin density of the run without spin–orbit coupling. It leaves out each atom's field on itself, taking an atom to be all the points that lie nearest to it. With touching spheres as the atoms, it would be −0.051 meV per magnetic atom, in place of −0.052.", "In its projected form, r²SCAN sees the spin density only along the direction that is being tested, so a tilt of the spins away from that direction has no exchange field.", "The finest k-mesh has 384 points, with a smearing of 0.05 eV. The directions are compared by their free energies at that smearing. The PAW data and the cutoff, of 528 eV, are the defaults of the DFT code.", "The remaining notes are on the crystal's structure and ground state.", "The ground state's band edges weren't searched for again with spin–orbit coupling, so its gap with that may be too wide.", "Calculated moments can open a gap as narrow as this crystal's in one that is really a metal, as r²SCAN's do in TaSe₂, though a real gap may also be wider."]}, "run_times": {"this_property": ["r²SCAN single point (18 atoms, 48 k-points, spin-polarised): 19 s on 8 vCPUs (Intel Xeon).", "NumPy and SciPy, dipolar sum over the spin density: 9 s on 8 vCPUs (Intel Xeon).", "r²SCAN single point with force-theorem magnetic anisotropy, continued from the converged state (18 atoms, 48 k-points, 384-point k-mesh for the non-self-consistent bands, spin-polarised): 3.1 min on 8 vCPUs (Intel Xeon).", "Together these used 28 vCPU-minutes."]}}